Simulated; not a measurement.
{"formula": "Rb2OsCl6", "space_group": "I4/mmm", "property": "magnetic ground state among collinear orders", "method": {"name": "r²SCAN+rVV10", "program": "dft", "known_error": "On insulators without a U in our tests, it told rightly whether a magnet has a net moment or is an antiferromagnet in 124 of 135, missed measured ordered moments by 0.4 μB on average, and gave an order to 9 of 22 that really have none. Its competing phases and elements may have used any of our builds. Put on one zero, their energies agreed within 0.13 meV per atom in nine of ten, but about one magnetic run in fifty ended in another state."}, "notes": ["The moments are spins alone, and a site's is that within a sphere whose radius is about 0.4 of its atom's shortest bond. That holds only a third to three quarters of a 4d or 5d ion's spin.", "A label such as Cl1 counts that element's sites, in the structure's order.", "The values with spin–orbit coupling rest on a further run, with no atom moved and the spins started along c. All the others leave it out.", "The ground state's two gaps alone don't show whether spin–orbit coupling has inverted the bands.", "Without a U, the gap in r²SCAN+rVV10 of a compound with moments on an open d shell can be several times too narrow.", "With spin–orbit coupling a gap in r²SCAN+rVV10 is usually too narrow, unless the bands are inverted, so it needn't be nearer the real one than the gap without.", "The magnetic orders were compared without spin–orbit coupling, which is strong on Os, and can change which is lowest."], "caution": "Some of these results are doubtful; see the notes after them.", "structure": {"cell": {"a": 7.098, "c": 9.418}, "sites": [["Rb", "4d", 0, 0.5, 0.25], ["Os", "2a", 0, 0, 0], ["Cl", "4e", 0, 0, 0.2451], ["Cl", "8h", 0.2349, 0.2349, 0]], "relaxed_in": "r²SCAN+rVV10", "starting_structure": "a calculated one, made by putting other elements into a structure from the Materials Project or the Crystallography Open Database and relaxing it with the learned potential PET-OMat"}, "values": {"magnetic_order": "antiferromagnetic", "kind_of_order_is_decided_in_this_method": true, "net_moment_μB_per_formula_unit": 0.0, "site_moments_μB": {"Os": [1.18, -1.18], "Cl1": [0.08, -0.08]}, "with_spin_orbit": {"sizes_of_spin_moments_μB": {"Os": 1.06}}, "without_it_on_the_same_k_points": {"sizes_of_spin_moments_μB": {"Os": 1.18}}, "list_of_orders_from_another_structure_or_filling": [{"order": "the ground state's order (spins opposed in 2/3 of the Os–Os pairs at 6.92 Å)", "energy_meV_per_magnetic_atom": -40}, {"order": "spins opposed in half of the Os–Os pairs at 6.92 Å", "energy_meV_per_magnetic_atom": -6.1}, {"order": "parallel spins", "energy_meV_per_magnetic_atom": 0}, {"order": "no moments", "energy_meV_per_magnetic_atom": 478}]}, "ground_state": {"method": "r²SCAN+rVV10", "program": "dft", "energy_above_hull_meV_per_atom": 0}, "notes_on_the_results": {"notes": ["By their coarse meshes of k-points, the list's energies can be several meV off.", "The crystal's relaxation began in space group Fm-3m with 9 atoms in the primitive cell, and didn't keep that symmetry.", "Spins are opposed in all of the Os–Os pairs at 6.88 Å and in none at 7.10 Å. The spins form alternating (001) layers, 4.7 Å apart. In the usual cubic axes of the undistorted crystal, they are (100) layers. With its spins parallel, the net moment is 2.00 μB per formula unit, which counts the spin outside the spheres too.", "This is the lowest state found from eight collinear starts. The list's distances and energies, per Os, are from rougher runs with fewer k-points, on the structure to which parallel spins first relaxed. With the two compared states relaxed and with the full k-points, this state lies 3.3 meV per Os below parallel spins. In the list, the states at −6.1, 0 and +478 are metals.", "The starting structure's symmetry leaves electrons in a partly filled degenerate level, which this order's lower symmetry splits. Parallel spins weren't found with the same distortion, so the small difference between the two may hold more than a coupling of the spins.", "The list is from before parallel spins gained 78 meV per Os, so its differences hold much of that gain, and aren't couplings of the spins.", "By the formula's charges, its Os has four 5d electrons, and in an octahedron spin–orbit coupling usually leaves such an ion with no moment (J = 0). So the real crystal may well have no moments on Os, and no order of them. In our tests K₂OsBr₆ and Ba₂YIrO₆ kept their moments even with the coupling, though both are really non-magnetic (Warzanowski et al., doi:10.1103/PhysRevB.108.125120, 2023; and Hammerath et al., arXiv:1707.06027, 2017)."]}}